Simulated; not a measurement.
{"material": "amorphous Hf₅₉Zr₃₄Si₇ oxide", "family": "amorphous high-κ oxides", "design": {"base": "Hf", "second": "Zr", "second_percent": 34, "third": "Si", "third_percent": 7, "fourth": null, "fourth_percent": 0, "nitrogen": 0}, "nominal_atomic_percent": {"Hf": 19.67, "O": 66.67, "Si": 2.33, "Zr": 11.33}, "method": "One cell of this glass, which learned potentials quenched from the melt and DFT then relaxed. One cell's values scatter about the glass's. Springs kept the hot anions from pairing. So fast a quench leaves more disorder than a real glass has, and the composition may really crystallise or unmix. VASP then calculated the cells in r²SCAN+rVV10 at one k-point, without spin. A cell counts as relaxed if no force is over 0.15 eV/Å. A learned potential proposes how the ions follow a strain or a field, and directions in which it slides are pinned. That can leave one cell's modulus a fifth too high. The moduli are Voigt's averages, an upper bound. Neighbours are counted within 1.32 times the cation's usual distance to its three nearest anions, and their means are over the cations. The mean bond length averages each kind of bond's median. The formation energy is from the elements' crystals and molecules, whose runs had their own cutoff and k-meshes, with no correction. The electrons' responses are plain r²SCAN's. The spectrum is of independent electrons on a finer mesh, with the empty bands raised by HSE06's shift. Tauc's line is fitted where α is 30,000 to 200,000 per cm, and no gap is given where it ends well below the cells' lowest transitions. The index is at 633 nm, from ε∞ in a finite field, with that spectrum's dispersion.", "check_against_measurements": {"summary": "Against measurements on dense films and bulk glasses of oxides and oxynitrides, this method's mean error, and its root-mean-square error in a change, were: density 1% low and 5% (45 cases); Young's modulus 18% low and 21% (29 cases); index 1% high and 3% (34 cases); dielectric constant κ 3% low and 37% (76 cases); Tauc gap 13% low and 23% (31 cases, and 1 with no value). Over amorphous materials of all sorts, they were 1% high and 2% for 50 bond lengths, and 1% high and 13% for 53 coordination numbers. No formation energy or thermal conductivity was compared.", "properties": {"density": {"bar": "met", "least_change_taken_as_resolved": "12%"}, "Young's modulus": {"bar": "missed, with an error in a change of 21% (23% among films), against a bar of 11% and 64% for predicting no change", "least_change_taken_as_resolved": "26%"}, "refractive index": {"bar": "missed, with an error in a change of 4.1% among films, against a bar of 3.5% and 19% for predicting no change", "least_change_taken_as_resolved": "7%"}, "dielectric constant κ": {"bar": "missed, with an error in a change of 37% (45% among films), against a bar of 15% and 90% for predicting no change", "least_change_taken_as_resolved": "57%"}, "Tauc gap": {"bar": "missed, with an error in a change of 23%, against a bar of 9% and 39% for predicting no change", "least_change_taken_as_resolved": "26%"}, "mean bond length": {"bar": "missed, with an error in a change of 2.7% among films, against a bar of 2% and 22% for predicting no change", "least_change_taken_as_resolved": "4%"}, "mean coordination number": {"bar": "missed, with an error in a change of 13% (15% among films), against a bar of 10% and 69% for predicting no change", "least_change_taken_as_resolved": "17%"}}}, "known_limit": "In the comparison with measurements, five of nine films with much La or Zr had a calculated κ of 1.6 to 1.8 times the measured one, though two of LaLuO₃ had a third too little. So a rise in κ that comes from adding either may not be real.", "atoms_in_the_cell": {"Hf": 19, "O": 66, "Si": 3, "Zr": 11}, "density_g_per_cm3": 7.823, "youngs_modulus_gpa": 177.622, "mean_coordination": 6.485, "mean_bond_length_angstrom": 2.095, "formation_energy_ev_per_atom": -3.65, "static_dielectric_constant": 18.56, "refractive_index": 2.12, "tauc_gap_ev": 5.222, "bulk_modulus_gpa": 154.956, "shear_modulus_gpa": 67.849, "electronic_dielectric_constant": 4.358, "hse06_gap_between_levels_at_gamma_ev": 5.046, "failures": [], "structure_from_the_learned_potential": {"cubic_cell_side_angstrom": 10.704, "positions_angstrom": {"Hf": [[5.356, 4.896, 3.399], [8.835, 2.464, 6.113], [6.399, 2.271, 9.304], [10.476, 4.532, 1.004], [5.483, 7.16, 8.586], [6.128, 9.879, 10.599], [6.232, 10.651, 4.882], [1.912, 0.917, 0.281], [10.229, 7.473, 3.831], [2.62, 8.335, 10.364], [2.231, 5.734, 2.767], [3.721, 6.765, 5.862], [9.969, 1.965, 9.925], [3.8, 2.167, 5.602], [6.087, 4.48, 6.679], [0.697, 5.333, 6.205], [4.28, 5.213, 0.115], [0.674, 2.372, 3.829], [3.108, 2.826, 8.648]], "O": [[4.097, 6.643, 3.673], [8.829, 5.749, 10.394], [2.241, 5.64, 4.883], [2.271, 9.774, 0.944], [4.8, 0.295, 6.263], [9.042, 0.472, 1.501], [3.525, 7.262, 1.234], [7.163, 8.968, 6.021], [9.524, 6.126, 2.233], [4.371, 8.333, 7.072], [9.896, 9.588, 7.632], [0.93, 4.129, 2.716], [9.407, 1.367, 8.005], [7.435, 3.317, 7.81], [2.789, 9.118, 4.066], [1.881, 4.195, 7.641], [4.826, 10.154, 1.626], [2.122, 2.987, 4.96], [3.002, 1.919, 1.567], [5.949, 6.226, 10.355], [3.593, 1.03, 9.644], [10.688, 10.663, 10.386], [7.58, 0.792, 6.174], [4.768, 3.954, 5.084], [10.47, 4.012, 9.665], [1.379, 9.863, 6.044], [8.179, 7.33, 4.197], [0.985, 7.609, 9.519], [10.624, 9.397, 3.922], [0.124, 7.373, 5.756], [2.657, 4.081, 10.116], [6.89, 8.58, 8.746], [3.925, 4.671, 2.02], [2.117, 6.734, 7.178], [1.204, 1.769, 9.101], [1.221, 7.335, 2.851], [4.815, 2.869, 7.398], [0.343, 2.344, 0.918], [5.974, 6.433, 5.311], [2.077, 9.647, 8.49], [9.823, 4.024, 6.886], [4.546, 1.134, 4.054], [5.796, 8.756, 4.009], [4.582, 5.689, 7.312], [6.261, 1.223, 0.525], [10.693, 1.588, 5.762], [6.085, 0.368, 8.653], [3.442, 6.516, 9.489], [8.109, 2.636, 10.321], [6.925, 5.741, 2.548], [7.444, 4.035, 5.213], [5.047, 3.544, 9.901], [6.037, 3.14, 2.487], [8.198, 10.297, 9.985], [10.435, 6.18, 7.966], [2.669, 1.32, 7.13], [9.356, 8.49, 0.942], [6.96, 0.773, 3.26], [7.124, 5.927, 7.822], [8.767, 3.743, 1.869], [4.49, 8.985, 9.65], [6.666, 8.438, 1.06], [10.188, 5.344, 4.576], [1.533, 0.633, 3.63], [9.293, 2.698, 4.06], [1.31, 5.737, 0.657]], "Si": [[9.372, 9.997, 0.424], [6.824, 7.781, 4.916], [1.375, 9.911, 4.382]], "Zr": [[8.845, 5.015, 8.507], [8.585, 4.749, 3.622], [7.938, 6.906, 1.049], [3.975, 10.313, 7.948], [7.811, 1.965, 1.877], [1.492, 5.565, 9.212], [7.928, 10.056, 7.791], [4.794, 1.48, 2.106], [0.641, 0.616, 7.378], [0.707, 8.217, 7.522], [4.069, 8.578, 2.672]]}}, "structure_relaxed_by_dft": {"cubic_cell_side_angstrom": 10.552, "positions_angstrom": {"Hf": [[5.455, 4.739, 3.276], [8.982, 2.283, 6.02], [6.456, 2.185, 8.955], [10.162, 5.132, 0.952], [5.393, 7.046, 8.317], [5.976, 9.776, 10.491], [6.088, 0.123, 4.658], [1.826, 0.679, 0.371], [10.181, 8.058, 3.285], [2.433, 8.058, 10.124], [2.359, 5.78, 2.473], [3.679, 6.786, 5.453], [9.725, 2.174, 9.764], [3.507, 2.019, 5.403], [5.86, 4.388, 6.379], [0.966, 4.748, 5.724], [4.235, 5.108, 10.533], [0.927, 2.299, 3.096], [3.099, 2.744, 8.602]], "O": [[4.185, 6.523, 3.366], [8.681, 5.962, 10.174], [2.313, 5.533, 4.468], [2.387, 9.363, 1.152], [4.514, 0.223, 5.945], [8.645, 1.03, 0.752], [3.523, 6.94, 1.063], [6.935, 8.937, 5.898], [9.307, 6.665, 2.047], [4.362, 8.201, 6.914], [9.653, 9.19, 7.485], [0.947, 4.302, 2.428], [8.329, 0.945, 8.666], [7.278, 3.252, 7.313], [3.047, 8.639, 4.428], [1.926, 4.037, 7.412], [4.742, 10.3, 1.589], [1.761, 3.054, 4.821], [2.586, 1.596, 2.08], [5.929, 6.137, 10.132], [3.532, 1.496, 10.219], [10.422, 10.359, 10.076], [7.463, 0.872, 5.972], [4.491, 3.926, 4.863], [10.431, 4.202, 9.758], [1.911, 9.388, 6.665], [8.141, 7.527, 4.119], [0.982, 7.603, 8.739], [0.385, 9.019, 4.888], [10.27, 6.458, 4.868], [2.539, 4.162, 9.943], [6.846, 8.493, 8.731], [3.951, 4.331, 1.853], [1.925, 6.544, 6.606], [1.119, 1.766, 9.137], [1.369, 7.455, 2.739], [4.642, 2.763, 7.119], [0.317, 2.023, 1.078], [5.89, 6.48, 5.124], [2.27, 9.925, 9.152], [9.656, 3.075, 7.767], [4.706, 1.465, 3.819], [5.686, 8.797, 3.819], [4.457, 5.658, 7.019], [6.157, 1.27, 0.238], [10.409, 1.024, 6.374], [5.759, 0.266, 8.443], [3.392, 6.428, 9.143], [7.959, 3.29, 9.898], [6.883, 5.879, 2.461], [7.095, 4.226, 4.642], [5.025, 3.551, 9.492], [6.182, 3.109, 2.241], [8.029, 9.091, 0.382], [10.19, 5.743, 7.456], [2.639, 1.194, 7.263], [10.0, 9.624, 2.055], [7.157, 0.626, 3.091], [6.977, 5.801, 7.594], [8.903, 4.107, 2.274], [4.42, 8.757, 9.518], [5.823, 8.181, 1.232], [9.659, 4.05, 5.183], [2.027, 0.6, 4.469], [9.573, 1.89, 3.743], [1.203, 6.242, 0.373]], "Si": [[9.287, 10.079, 0.689], [6.677, 7.84, 4.72], [1.901, 9.655, 5.011]], "Zr": [[8.572, 4.755, 8.439], [8.633, 5.357, 3.878], [7.402, 6.971, 0.857], [3.904, 9.999, 7.738], [8.058, 2.154, 2.316], [1.398, 5.51, 8.8], [7.735, 9.889, 7.561], [4.643, 1.758, 1.69], [0.713, 0.125, 7.881], [0.232, 7.651, 6.718], [4.051, 8.493, 2.361]]}}, "run_times": ["melt and quench on the learned potential PET-MAD-S 1.6 (with VASP's single points, to correct its pressure), 6 runs (99 to 102 atoms): 5,797 to 8,601 s each on 4 vCPUs (AMD EPYC).", "r²SCAN+rVV10 relaxation in VASP, 6 runs (99 to 102 atoms): 401 to 3,343 s each on 16 vCPUs (AMD EPYC, Intel Xeon).", "r²SCAN response to a field in VASP, 4 runs (99 to 102 atoms): 1,410 to 2,290 s each on 16 vCPUs (AMD EPYC, Intel Xeon).", "r²SCAN+rVV10 force constants in VASP, 4 runs (99 to 102 atoms): 709 to 990 s each on 16 vCPUs (AMD EPYC).", "r²SCAN+rVV10 elastic constants in VASP, 6 runs (99 to 102 atoms): 819 to 1,425 s each on 16 vCPUs (AMD EPYC, Intel Xeon).", "HSE06 levels in VASP, 4 runs (99 to 102 atoms): 185 to 441 s each on 16 vCPUs (AMD EPYC).", "r²SCAN optical spectrum in VASP, 4 runs (99 to 102 atoms): 811 to 1,499 s each on 16 vCPUs (AMD EPYC)."]}